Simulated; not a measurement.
{"formula": "Pd3Zn7", "space_group": "C2/m", "property": "plasma frequency and Fermi velocity", "method": {"name": "r²SCAN", "program": "The DFT code and BoltzTraP2 26.3.1", "known_error": "In our tests on 28 metals, its plasma frequencies missed the measured ones by 13% in the median and were mostly too high, most of all in the magnets Fe and FeSn, at 1.7 and 2.6 times the measured."}, "notes": ["BoltzTraP2 interpolated the bands from 10352 irreducible k-points. The sums over the Fermi surface are at 300 K, without spin–orbit coupling. The plasma frequency is Drude's, unscreened. All electrons are taken to have one mean free path λ, which isn't calculated. Correlations that make electrons heavier are left out."], "values": {"plasma_frequency_eV": 7.41, "rms_fermi_velocity_1e5_m_per_s": 10.0, "resistivity_times_mean_free_path_1e-16_ohm_m2": 9.27, "lowest_plasma_frequency_eV": 6.71, "highest_plasma_frequency_eV": 7.73, "resistivity_times_mean_free_path_along_best_axis_1e-16_ohm_m2": 8.52, "resistivity_times_mean_free_path_along_worst_axis_1e-16_ohm_m2": 11.1}, "structure": {"cell": {"a": 13.921, "b": 3.825, "c": 5.378, "beta": 102.95}, "sites": [["Pd", "2a", 0, 0, 0], ["Pd", "4i", 0.1916, 0, 0.6133], ["Zn", "2c", 0, 0, 0.5], ["Zn", "4i", 0.2016, 0, 0.116], ["Zn", "4i", 0.395, 0, 0.6937], ["Zn", "4i", 0.4015, 0, 0.1941]], "relaxed_in": "r²SCAN", "starting_structure": "a calculated one from the Alexandria database"}, "ground_state": {"method": "r²SCAN", "program": "dft", "energy_above_hull_meV_per_atom": 21, "magnetic_order": "none"}, "notes_on_the_results": {"notes": ["The plasma frequency is 7.73 eV at 5° from c, 7.72 along b and 6.71 at 5° from the normal to the bc plane, with a root mean square of 7.41. On their own k-mesh, these sums have 0.29 states per eV and atom at the Fermi level.", "The resistivity times λ is 8.52 × 10⁻¹⁶ Ω m² along b, 8.62 at 4° from c and 11.1 at 4° from the normal to the bc plane, with a harmonic mean of 9.27."]}, "run_times": {"this_property": ["r²SCAN single point with band energies, 16 runs (10 atoms, 360 k-points): from 11 s (bands at 164 k-points) to 31 s (bands at 1,479 k-points) on 16 vCPUs, summing to 6.0 min.", "BoltzTraP2, band interpolation and Boltzmann transport, 3 runs (10 atoms, 6 bands): from 12 s (164 irreducible k-points) to 16 s (432 irreducible k-points) on 4 vCPUs (Intel Xeon), summing to 42 s.", "BoltzTraP2, band interpolation and Boltzmann transport, 2 runs (10 atoms, 6 bands): 72 s (3,302 irreducible k-points) and 5.4 min (10,352 irreducible k-points) on 32 vCPUs.", "Together these used 5.2 vCPU-hours."]}}